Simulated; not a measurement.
{"formula": "C22H28F2O9", "space_group": "C2", "property": "spin–orbit splittings at the band edges", "method": {"name": "r²SCAN with spin–orbit coupling", "program": "dft", "known_error": "In our tests on 11 semiconductors with no atom heavier than tellurium, r²SCAN's split-off energies were typically 5% under the measured ones (in Carrier and Wei, arXiv:cond-mat/0403409), while its gaps are usually too narrow, and its spin splittings have had only one test against measurement (Sakano et al., arXiv:1205.3005)."}, "notes": ["The bands, and so the gap, were made self-consistent with spin–orbit coupling, with no atom moved.", "Coordinates of k are in the reciprocal axes of the conventional cell.", "The remaining notes are on the crystal's structure and ground state.", "In a crystal of molecules, the gap in r²SCAN+rVV10 was typically 35 to 45% narrower than by G₀W₀ in our tests."], "structure": {"cell": {"a": 29.071, "b": 5.222, "c": 7.194, "beta": 95.2}, "sites": [["C", "4c", 0.0561, 0.0266, 0.7431], ["C", "4c", 0.0809, 1, 0.5659], ["C", "4c", 0.0965, 0.0697, 0.891], ["C", "4c", 0.1109, 0.8306, 1.0023], ["C", "4c", 0.1196, 0.197, 0.6033], ["C", "4c", 0.1574, 0.1755, 0.4768], ["C", "4c", 0.1592, 0.3526, 0.3325], ["C", "4c", 0.1893, 0.9749, 0.4923], ["C", "4c", 0.1924, 0.3348, 0.206], ["C", "4c", 0.2231, 0.9551, 0.368], ["C", "4c", 0.224, 0.1371, 0.2285], ["H", "4c", 0.0023, 0.1929, 0.3421], ["H", "4c", 0.0098, 0.418, 0.9014], ["H", "4c", 0.0358, 0.8564, 0.7713], ["H", "4c", 0.0509, 0.683, 0.0732], ["H", "4c", 0.0638, 0.9518, 0.2977], ["H", "4c", 0.0879, 0.2208, 0.9883], ["H", "4c", 0.0966, 0.8089, 0.5616], ["H", "4c", 0.1038, 0.3881, 0.5877], ["H", "4c", 0.1155, 0.6687, 0.9082], ["H", "4c", 0.1341, 0.5069, 0.3184], ["H", "4c", 0.1441, 0.8678, 0.0814], ["H", "4c", 0.1883, 0.8361, 0.6041], ["H", "4c", 0.1944, 0.4703, 0.0935], ["H", "4c", 0.2485, 0.8033, 0.3788], ["O", "2a", 0, 0.5335, 0], ["O", "4c", 0.0269, 0.2461, 0.7282], ["O", "4c", 0.0519, 0.0458, 0.4032], ["O", "4c", 0.0788, 0.7674, 0.1331], ["O", "4c", 0.1354, 0.1494, 0.7939], ["F", "4c", 0.2424, 0.6226, 0.8887]], "relaxed_in": "r²SCAN+rVV10", "starting_structure": "a measured one from the Crystallography Open Database"}, "values": {"r²SCAN_gap_without_the_coupling_eV": 4.12, "r²SCAN_gap_with_the_coupling_eV": 4.12, "valence_top_at": "zone-boundary point k = (1, 0, −0.5)", "conduction_bottom_at": "near k = (1, 0, −0.1)", "valence_spin_splitting_meV": 0, "valence_spin_splitting_coefficient_α_eV_Å": "under 0.05", "conduction_spin_splitting_meV": 0, "conduction_spin_splitting_coefficient_α_eV_Å": "under 0.05"}, "ground_state": {"method": "r²SCAN+rVV10", "program": "dft", "energy_above_hull_meV_per_atom": 217, "magnetic_order": "none"}, "notes_on_the_results": {"notes": ["Without the coupling, neither edge is a threefold level that lies clear of the other bands, so no split-off energy is given.", "Spins at the valence edge: the band's two branches lie within 1 meV of each other. Near the zone-boundary point k = (1, 0, −0.5) they have no splitting that is linear in k, or one with a coefficient under 0.05 eV Å.", "Spins at the conduction edge: the band's two branches lie within 1 meV of each other. Near the zone-boundary point k = (1, 0, 0) they have no splitting that is linear in k, or one with a coefficient under 0.05 eV Å."]}, "run_times": {"this_property": ["r²SCAN single point, 2 runs (61 atoms): 12 s (25 k-points) and 16 s (80 k-points) on 16 vCPUs (Intel Xeon).", "r²SCAN single point with band energies, 2 runs (61 atoms, 25 k-points): 19 s (bands at 51 k-points) and 24 s (bands at 28 k-points) on 16 vCPUs.", "r²SCAN+SOC single point with band energies (61 atoms, 25 k-points, with a search for the band edges over many further k-points): 2.4 min on 16 vCPUs (Intel Xeon).", "Together these used 58 vCPU-minutes."]}}